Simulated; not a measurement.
{"formula": "ZnSnF4", "space_group": "P-1", "property": "band gap under pressure", "method": {"name": "r²SCAN, from cells of slightly less and more volume with the shape and atoms relaxed, at 0 K", "program": "dft", "known_error": "In our tests of r²SCAN on nine mostly stiff crystals without moments, the gap's dE/d ln V was on average 1.0 eV from the measured one and its dE/dP 7 meV per GPa, though a soft crystal's error per GPa can be many times that."}, "notes": ["The slopes leave out spin–orbit coupling, which can change them.", "The remaining notes are on the crystal's structure and ground state.", "The gap of a halide in r²SCAN is typically 25 to 35% too narrow, by our tests."], "values": {"gap_slope_with_pressure_meV_per_GPa": -123, "gap_slope_with_log_volume_eV": 4.18, "least_direct_gap_slope_with_log_volume_eV": 4.18, "hydrostatic_bulk_modulus_GPa": 34.1}, "structure": {"cell": {"a": 5.021, "b": 5.444, "c": 6.663, "alpha": 72.8, "beta": 70.86, "gamma": 89.57}, "sites": [["Zn", "1a", 0, 0, 0], ["Zn", "1e", 0.5, 0.5, 0], ["Sn", "2i", 0.2309, 0.7327, 0.5659], ["F", "2i", 0.0203, 0.9731, 0.3089], ["F", "2i", 0.1816, 0.4533, 0.3058], ["F", "2i", 0.236, 0.3486, 0.88], ["F", "2i", 0.3481, 0.829, 0.8787]], "relaxed_in": "r²SCAN", "starting_structure": "a calculated one from the Alexandria database"}, "ground_state": {"method": "r²SCAN", "program": "dft", "energy_above_hull_meV_per_atom": 19, "band_gap_eV": 3.52, "band_gap_with_spin_orbit_eV": 3.5, "magnetic_order": "none"}, "notes_on_the_results": {"notes": ["With 2% less and more volume (steps of 0.02 in ln V), and the shape and atoms relaxed, the pressure changes by +0.73 and −0.63 GPa, which is a bulk modulus of 34.1 GPa. Each 1% of volume changes a by 0.28%, b by 0.33% and c by 0.23%, and the angles too.", "The r²SCAN gap changes by −83 meV when squeezed and by +84 meV when stretched, so dE/d ln V is 4.18 eV and dE/dP is −122.8 meV per GPa.", "The gap stays direct, so the least direct gap has nearly the same slope."]}, "run_times": {"this_property": ["r²SCAN relaxation in a fixed cell, 11 runs (12 atoms, 270 k-points): from 11 s (4 steps) to 24 s (3 steps) on 16 vCPUs (AMD EPYC), summing to 3.4 min.", "r²SCAN single point with band energies, 3 runs (12 atoms, bands at 107 k-points): from 8 s to 12 s (both of those: 60 k-points) on 16 vCPUs (AMD EPYC), summing to 29 s.", "Together these used 62 vCPU-minutes."]}}